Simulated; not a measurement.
{"formula": "Hf7TiO16", "space_group": "P1", "property": "lattice thermal conductivity", "of": {"temperature_K": 300}, "method": {"name": "the phonons' Boltzmann equation with three-phonon, four-phonon and isotope scattering, and wave-like tunnelling between branches, on forces from r²SCAN", "program": "The DFT code, phono3py 4.13 and FourPhonon 1.3, with our own scripts for the force constants", "known_error": "In our test of r²SCAN near 300 K on 44 crystals that are bonded in three dimensions, it lay typically 13% above single crystals' measured values and 50% above polycrystals', and one in ten was off by a factor of 2."}, "notes": ["The conductivity is the ordered model's. Scattering by disorder is left out, so the disordered alloy's may be several times lower, above all where it mixes unlike masses.", "The conductivity is a mean over directions, for the perfect lattice as it is at 0 K, whether or not that survives to this temperature.", "The force constants were fitted to the forces in 296 randomly displaced supercells, with Born charges found by perturbation theory with r²SCAN.", "The strongest bonds set the cubic forces' share, which says little of a loosely held atom.", "The carriers' medians are weighted by the heat that each mode carries, and that of the free path needn't be the product of the other two. These medians follow whichever modes still carry the heat, so more scattering can raise them.", "Branches are counted from the lowest at each wavevector.", "The phonons' mesh has 245 wavevectors, and a listed mode's share of the heat is that of all its equivalent wavevectors together. The modes nearest Γ also stand for the longer waves that the mesh misses, so their shares, and those of the lowest frequencies, depend on the mesh.", "Tunnelling between branches is in the conductivity, and is left out of the shares of the heat and of the medians. Tunnelling isn't calculated again for any figure in grains, with one isotope or without four-phonon scattering.", "The grains' walls are taken to scatter every phonon.", "Wavevectors q are in the reciprocal axes of the conventional cell.", "The values leave out spin–orbit coupling.", "The remaining notes are on the crystal's structure and ground state.", "In a wide-gap oxide of Ti, V, Nb, Ta, Mo or W, the gap in r²SCAN is typically 0 to 15% below the measured edge of absorption, by our tests."], "values": {"conductivity_W_per_m_K": 4.6, "conductivity_by_axis_W_per_m_K": {"a": 4.8, "b": 4.9, "c": 4.3}, "principal_conductivities_W_per_m_K": [3.9, 4.5, 5.4], "isotopically_pure_conductivity_W_per_m_K": 4.6, "conductivity_in_100_nm_grains_W_per_m_K": 3.3, "lattice_thermal_diffusivity_mm2_per_s": 1.6, "isochoric_heat_capacity_MJ_per_m3_K": 2.84, "heat_carriers": {"median_free_path_nm": 37, "median_speed_km_per_s": 2.9, "median_lifetime_ps": 10, "percent_of_heat_capacity_that_carries_half_the_heat": 0.55}, "frequency_below_which_heat_is_carried_cm-1": {"50%": 59, "90%": 173}, "percent_of_heat_by_frequency_cm-1": {"0 to 50": 40, "50 to 100": 37, "100 to 150": 9, "150 to 200": 6, "200 to 250": 2, "250 to 300": 1, "300 to 350": 1, "over 350": 5}, "percent_of_heat_by_branch": {"1": 22, "2": 37, "3": 16, "4": 2, "5": 1, "6": 1, "7 to 72": 22}, "modes_that_carry_the_most_heat": [{"branch": 2, "at": "q = (0, 1/7, 0)", "equivalent_wavevectors": 2, "frequency_cm-1": 28, "speed_km_per_s": 3.5, "lifetime_ps": 67, "percent_of_heat": 4.5}, {"branch": 2, "at": "q = (1/7, 0, 0)", "equivalent_wavevectors": 2, "frequency_cm-1": 28, "speed_km_per_s": 3.5, "lifetime_ps": 61, "percent_of_heat": 3.8}, {"branch": 3, "at": "q = (1/7, −1/7, 0)", "equivalent_wavevectors": 2, "frequency_cm-1": 59, "speed_km_per_s": 5.9, "lifetime_ps": 17, "percent_of_heat": 3.3}, {"branch": 2, "at": "q = (1/7, 0, −1/5)", "equivalent_wavevectors": 2, "frequency_cm-1": 36, "speed_km_per_s": 3.4, "lifetime_ps": 35, "percent_of_heat": 2.5}, {"branch": 3, "at": "q = (1/7, 0, 0)", "equivalent_wavevectors": 2, "frequency_cm-1": 48, "speed_km_per_s": 5.8, "lifetime_ps": 14, "percent_of_heat": 2.5}, {"branch": 1, "at": "q = (1/7, 0, 0)", "equivalent_wavevectors": 2, "frequency_cm-1": 27, "speed_km_per_s": 3.2, "lifetime_ps": 43, "percent_of_heat": 2.4}, {"branch": 2, "at": "q = (0, 1/7, −1/5)", "equivalent_wavevectors": 2, "frequency_cm-1": 36, "speed_km_per_s": 3.3, "lifetime_ps": 31, "percent_of_heat": 2.2}, {"branch": 2, "at": "q = (1/7, 1/7, −1/5)", "equivalent_wavevectors": 2, "frequency_cm-1": 36, "speed_km_per_s": 3.3, "lifetime_ps": 31, "percent_of_heat": 2.2}], "heat_capacity_weighted_anharmonic_linewidth_percent_of_frequency": 2.3, "cubic_forces_at_classical_thermal_displacements_percent_of_harmonic": 12, "four_phonon_percent_of_heat_carrying_phonons_scattering": 8, "tunnelling_percent_of_conductivity": 14}, "structure": {"cell": {"a": 7.06, "b": 7.124, "c": 7.235, "alpha": 118.87, "beta": 119.17, "gamma": 90.49}, "sites": [["Hf", "1a", 0, 0, 0], ["Hf", "1a", 0.0075, 0.5163, 0.0634], ["Hf", "1a", 0.0269, 0.5351, 0.5632], ["Hf", "1a", 0.4781, 0.4805, 0.4979], ["Hf", "1a", 0.4913, 0.5043, 0.9958], ["Hf", "1a", 0.5164, 0.0303, 0.5565], ["Hf", "1a", 0.9709, 0.9864, 0.4948], ["Ti", "1a", 0.5167, 0.0335, 0.071], ["O", "1a", 0.0901, 0.3517, 0.2545], ["O", "1a", 0.1578, 0.5201, 0.8902], ["O", "1a", 0.1704, 0.915, 0.8098], ["O", "1a", 0.2937, 0.1664, 0.6597], ["O", "1a", 0.3516, 0.706, 0.3921], ["O", "1a", 0.3646, 0.1249, 0.3001], ["O", "1a", 0.3793, 0.6273, 0.7487], ["O", "1a", 0.4819, 0.3355, 0.1593], ["O", "1a", 0.5891, 0.8594, 0.2433], ["O", "1a", 0.6491, 0.0246, 0.9026], ["O", "1a", 0.6568, 0.4096, 0.7998], ["O", "1a", 0.8001, 0.6686, 0.6678], ["O", "1a", 0.8363, 0.2129, 0.3938], ["O", "1a", 0.8638, 0.6293, 0.3029], ["O", "1a", 0.8755, 0.1294, 0.7555], ["O", "1a", 0.9851, 0.8443, 0.1669]], "relaxed_in": "r²SCAN", "starting_structure": "an ordered model of a disordered alloy, made by putting other elements into a structure from the Materials Project or the Crystallography Open Database and relaxing it with the learned potential PET-OMat"}, "ground_state": {"method": "r²SCAN", "program": "dft", "energy_above_hull_meV_per_atom": 38, "magnetic_order": "none"}, "notes_on_the_results": {"notes": ["The direction of the lowest principal value lies 17° from the normal to a and b.", "The conductivity would be 8% higher without four-phonon scattering, and unchanged in the relaxation-time approximation.", "Our own correction for the longest sound waves, which phono3py's mesh samples poorly, gives 16% of the conductivity.", "A separate calculation of its harmonic spectrum, by frozen waves, found no imaginary mode at its own wavevectors."]}, "run_times": {"this_property": ["Drawing of randomly displaced supercells: 8 s on 4 vCPUs (AMD EPYC).", "r²SCAN single point, 170 runs: from 10 s (120 atoms, 2 k-points) to 56 s (120 atoms, 9 k-points) on 16 vCPUs (AMD EPYC), summing to 57 min.", "r²SCAN single point, 130 runs: from 17 s to 39 s (both of those: 96 atoms, 2 k-points) on 4 vCPUs, summing to 63 min.", "r²SCAN DFPT permittivity and Born charges with their ground state (24 atoms, 48 k-points, 48-point k-mesh for the density and further k-points of its own for the field's response): 34 s on 16 vCPUs (AMD EPYC).", "phono3py and FourPhonon, phonon Boltzmann transport with three-phonon scattering and randomly sampled four-phonon processes, after a fit of force constants to given forces (24 atoms, 245 three-phonon q-points): 91 min on 16 vCPUs (Intel Xeon).", "Together these used 44 vCPU-hours."]}}